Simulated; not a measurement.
{"formula": "Zr2TiNiPd3As4", "space_group": "Pm", "property": "orbital make-up of the electronic states", "method": {"name": "r²SCAN, with Löwdin's projections of the states", "program": "our DFT code", "known_error": "In our tests on 61 crystals, our DFT code and VASP agreed within 0.05 eV on a centre and 1 point on a share nine times in ten, but another choice of orbitals often changes a share by 10 to 60% of itself, and typically moves a centre by 0.1 eV, or by 0.3 for an early metal's d and 0.7 for a metal's p."}, "notes": ["Our DFT code projects the states on free atoms' orbitals, made orthogonal by Löwdin's method, and our own script averages over energy, so counts and shares are approximate.", "A shell's centre is the mean energy of the middle 80% of its filled states, over all its element's atoms, and its marks are the means around their 10% and 90% points. Its count includes its share of the bonds, so a formally empty shell has one too.", "Energies are from the Fermi level, and states are counted down to −12 eV, or −17 for Zr 4d, Ti 3d, As 4s and As 4p. A shell may have gaps between its marks, so its centre is a mean and needn't be a level. Weight in a distant band can pull a mark far out, and the centre too.", "Densities of states are of both spins, and are converged to about 5%, except beside narrow peaks and in dips. Those at the Fermi level are averaged over about 0.1 eV, so beside a steep edge they take in its tail.", "The rest of the states lies in shells that aren't named, such as most elements' outer s, or in no orbital, as between the atoms. Most metals' empty p shells aren't projected on, so their neighbours' counts and shares take in part of that weight."], "structure": {"cell": {"a": 6.607, "b": 3.852, "c": 7.448, "beta": 90.15}, "sites": [["Zr", "1a", 0, 0, 0], ["Zr", "1a", 0.4923, 0, 0.1446], ["Ti", "1b", 0.5629, 0.5, 0.5217], ["Ni", "1a", 0.4086, 0, 0.7703], ["Pd", "1a", 0.9015, 0, 0.3906], ["Pd", "1b", 0.1907, 0.5, 0.2644], ["Pd", "1b", 0.6607, 0.5, 0.888], ["As", "1a", 0.2949, 0, 0.4731], ["As", "1a", 0.7852, 0, 0.699], ["As", "1b", 0.2729, 0.5, 0.9179], ["As", "1b", 0.7806, 0.5, 0.2099]], "relaxed_in": "r²SCAN", "starting_structure": "a calculated one from the Open Quantum Materials Database"}, "values": {"filled_shells": {"Zr 4d": {"electrons_per_atom": 3.1, "centre_eV": -2.99, "lower_mark_eV": -7.6, "upper_mark_eV": -0.7}, "Ti 3d": {"electrons_per_atom": 2.8, "centre_eV": -2.27, "lower_mark_eV": -5.9, "upper_mark_eV": -0.6}, "Ni 3d": {"electrons_per_atom": 8.9, "centre_eV": -2.21, "lower_mark_eV": -4.1, "upper_mark_eV": -1.0}, "Pd 4d": {"electrons_per_atom": 9.2, "centre_eV": -3.85, "lower_mark_eV": -5.7, "upper_mark_eV": -1.8}, "As 4s": {"electrons_per_atom": 1.6, "centre_eV": -12.1, "lower_mark_eV": -12.8, "upper_mark_eV": -7.6}, "As 4p": {"electrons_per_atom": 3.8, "centre_eV": -4.19, "lower_mark_eV": -6.3, "upper_mark_eV": -1.2}}, "states_at_the_fermi_level_per_eV_per_atom": 0.18, "mean_states_per_eV_per_atom_in_ranges_from_the_fermi_level": {"−1.5 to 0 eV": 0.54, "−0.3 to 0 eV": 0.16, "0 to 0.3 eV": 0.47, "0 to 1.5 eV": 0.67}, "shares_at_the_fermi_level_percent": {"Zr 4d": 35, "Ti 3d": 22, "As 4p": 14, "Pd 4d": 12, "Ni 3d": 11, "As 4s": 1, "the rest": 5}, "states_at_the_fermi_level_per_eV_per_atom_of_its_element": {"Zr 4d": 0.34, "Ti 3d": 0.44, "Ni 3d": 0.22, "Pd 4d": 0.08, "As 4s": 0.005, "As 4p": 0.07}}, "ground_state": {"method": "r²SCAN", "program": "our DFT code", "energy_above_hull_meV_per_atom": 36, "magnetic_order": "none"}, "notes_on_the_results": {"notes": ["Within 1.5 eV of the Fermi level the density of states, per eV and atom and averaged over about 0.1 eV, is highest (1.01) at −0.75 eV. Within 1.5 eV of the Fermi level it is lowest (0.15) at −0.10 eV."]}, "run_times": {"this_property": ["Our DFT code, r²SCAN single point with density of states (11 atoms, 270 k-points, 1,530-point k-mesh for the density of states): 90 s on 16 vCPUs (Intel Xeon)."]}}